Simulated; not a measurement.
{"formula": "BaAgTeF", "space_group": "P4/nmm", "property": "point defect", "of": {"defect": "La on Ba's site"}, "method": {"name": "r²SCAN+rVV10 supercell at one k-point, searched from several starting structures in PBEsol, corrected for its size, and set against HSE06's band edges", "program": "VASP 6.6.1, with our DFT code for the band edges and the permittivity, and pydefect 0.10.1 for the correction"}, "notes": ["Charges from +1 to −1 were calculated, in a supercell of 48 atoms whose images lie 10.1 Å apart. There, at one mean-value k-point, away from Γ, VASP relaxed ten defect structures with PBEsol, and then, with r²SCAN+rVV10, the best at each charge that the defect held. A relaxation stops, often at its first step in the second functional, once it is predicted to gain under 4 meV more in the first or 8 meV in the second, and that gain is counted. One that runs out of steps may have up to 50 meV left. The size correction (after Kumagai and Oba) uses a static permittivity of 12.3 to 13.2 by axis.", "The remaining notes are on the crystal's structure and ground state.", "r²SCAN+rVV10 puts Cu's and Ag's filled d levels too high, so such a compound's gap is typically 0.6 to 1.1 eV too narrow, and can close.", "With spin–orbit coupling a gap in r²SCAN+rVV10 is usually too narrow, so it needn't be nearer the real one than the gap without."], "caution": "Some of these results are doubtful; see the notes after them.", "structure": {"origin_choice": 2, "cell": {"a": 4.529, "c": 9.544}, "sites": [["Ag", "2a", 0.75, 0.25, 0], ["Ba", "2c", 0.25, 0.25, 0.3538], ["Te", "2c", 0.25, 0.25, 0.8129], ["F", "2b", 0.75, 0.25, 0.5]], "relaxed_in": "r²SCAN+rVV10", "starting_structure": "a calculated one from the Materials Project"}, "values": {"host_band_gap_eV": 2.52, "stable_charges": [1, 0], "further_charges_may_be_stable": true, "transition_levels": [{"charges": "+1/0", "above_valence_band_eV": null, "below_conduction_band_eV": null}], "formation_energy_with_fermi_level_at_valence_band_top_eV": {"+1": -0.58, "0": null, "-1": 3.86}, "formation_energy_with_fermi_level_in_mid_gap_eV": 0.68, "growth_for_these_energies": {"favours_the_defect": "most", "chemical_potentials_from_elements_at_0_K_eV": {"La": -4.38, "Ba": -3.85}, "in_equilibrium_with": ["elemental Ag", "solid La₂TeF₄ from Alexandria", "solid BaLaAgTe₃ (structure by analogy)"]}, "unpaired_electrons": {"+1": 0, "0": 1}}, "ground_state": {"method": "r²SCAN+rVV10", "program": "our DFT code", "energy_above_hull_meV_per_atom": 0, "magnetic_order": "none"}, "notes_on_the_results": {"notes": ["Aligned by the mean electrostatic potential, HSE06's valence-band top lies 0.31 eV below r²SCAN+rVV10's, and its conduction-band bottom 0.16 eV above r²SCAN+rVV10's, whose gap is 2.05 eV with the supercell's settings. These values leave out spin–orbit coupling, which narrows the ground state's gap by 0.20 eV. Unless it is said below, a deep level stays put while those edges move, so its depth changes by that edge's shift.", "It isn't known whether the defect can turn negative.", "At a charge of +1, it has 4 F at 2.39 Å and 4 Te at 3.49 to 3.52 Å, where Ba had 4 F at 2.66 Å and 4 Te at 3.58 Å. At a charge of 0 the defect has the localised electron. 98% of its orbital is on one La. The La's 4 bonds to F, of 2.39 Å, lengthen by 0.14 Å, and its 4 bonds to Te, of 3.49 to 3.52 Å, lengthen by between 0.07 and 0.11 Å.", "At a charge of −1 it or the atoms near it can rearrange, but the best such structure that was found misses being stable by 0.14 eV where it comes nearest: it has 4 F at 2.38 to 2.48 Å and 4 Te at 3.53 to 3.64 Å, where Ba had 4 F at 2.66 Å and 4 Te at 3.58 Å, and one Ag atom has moved 1.2 Å towards the defect's site.", "The following capture's numbers are only for information, and aren't settled, since the energy of one of its two charges isn't. At a charge of 0 the defect can capture a hole from the valence-band top, which frees 1.79 eV. The atoms then move, by 2.8 amu^½ Å in mass-weighted distance, and give 0.52 eV to phonons, so the emission peaks at 1.27 eV. Of that relaxation, 0.17 eV is the correction for the cell's size, mostly for the ions' polarisation beyond it. The motion and its forces are only those within the cell. By the forces that set off that motion, the phonons' mean energy is 29 meV, and so the Huang–Rhys factor is 18. That makes the band 0.29 eV wide at half its height in the cold, and 0.40 eV at 300 K. The two states' parabolas cross 0.78 eV up, which is the classical barrier to capture without light. Any error in HSE06's gap passes into these energies.", "At a charge of −1 at least one starting structure didn't settle, or rearranged the whole cell, and is left out. Where La has a partly filled d or f shell, its levels are less sure, since r²SCAN misplaces such a shell.", "At a charge of 0 the electron settles on La, whose empty 4f levels r²SCAN puts too low, so that charge's energy and levels aren't settled.", "These numbers aren't settled, and are only for information. With the Fermi level at the valence-band top, the formation energy came out at 1.20 eV at a charge of 0. A localised carrier's energy is from an orbital of the distorted cell without it, and moves with its band edge from r²SCAN to HSE06. Counted from the valence-band top, the runs put the level (+1/0) at 1.78 eV.", "F₂ is taken as no richer than at 1000 K and 1 bar, and all else is at 0 K. With the Fermi level less than 0.58 eV above the valence-band top its energy is below zero, so it would form until it had pushed the Fermi level back.", "Only the nearest neighbours are listed, so longer bonds may be left out. HSE06 often makes so wide a gap too narrow, by a few tenths of an eV or, in the widest, by over 2 eV, so levels may lie further from one edge or both than is given, and one just inside the true gap may be missed. The edges' error also passes into the formation energies of charged states, and of those with a shallow or localised carrier."], "on_the_method": {"known_error": "Twenty donors' levels were 0.15 eV from measured ones on average, but the seven deeper than 0.1 eV were 0.4 off and the worst 1.4; formation energies were 0.5 eV off for Schottky and Frenkel pairs, nearly all in halides, and a like calculation of neutral oxygen vacancies was 0.8 eV off."}}, "run_times": {"this_property": ["Our DFT code, r²SCAN single point, 2 runs (8 atoms): 11 s (75 k-points) and 11 s (192 k-points) on 4 vCPUs (AMD EPYC).", "Our DFT code, r²SCAN single point with band energies, 2 runs (8 atoms, 75 k-points): 9 s (bands at 3 k-points) and 17 s (bands at 58 k-points) on 4 vCPUs (AMD EPYC).", "Our DFT code, HSE06 single point with band energies (8 atoms, 75 k-points, bands at 2 k-points): 44 s on 16 vCPUs (AMD EPYC).", "Our DFT code, r²SCAN single point with band energies (8 atoms, 147 k-points, bands at 4 k-points): 9 s on 4 vCPUs (AMD EPYC).", "Our DFT code, r²SCAN DFPT Γ-point phonons, permittivity and Born charges with their ground state (8 atoms, 72 k-points, further k-points of its own for the field's response): 36 s on 16 vCPUs (AMD EPYC).", "pydefect, finite-size charge corrections, 15 runs: 2 to 3 s each on 4 vCPUs, summing to 36 s.", "Its runs, timed or not, include those on the perfect crystal, and any on an element, but not those behind its hull of competing phases."]}}